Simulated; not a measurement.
{"formula": "ZrTiPd4", "space_group": "Cmcm", "property": "Bader charges", "method": {"name": "r²SCAN, with Bader's analysis of the density", "program": "our DFT code", "known_error": "In our tests on over 100 crystals, our DFT code's and VASP's mean charges of an element differed by 0.01 e in the median, and by about 0.3 e at most, in perchlorates, where our DFT code's match a calculation with all the electrons."}, "notes": ["Sites are numbered by element in the order of the structure's list, and are given only where an element's atoms differ by 0.05 e or more.", "A Bader charge is not an oxidation state: in a salt it's usually smaller, and in an alloy it also counts how the atoms share the space.", "Our own script averages the atoms' charges, and gives any maximum of the density on a bond between two like atoms of a non-metal or metalloid to those atoms.", "Electrons between the atoms, as in an electride, count as an atom's unless the density has a maximum there."], "structure": {"cell": {"a": 3.992, "b": 12.23, "c": 7.871}, "sites": [["Zr", "4c", 0, 0.1786, 0.25], ["Ti", "4c", 0, 0.4784, 0.25], ["Pd", "4a", 0, 0, 0], ["Pd", "4c", 0, 0.8386, 0.25], ["Pd", "8f", 0, 0.3401, 0.5094]], "relaxed_in": "r²SCAN", "starting_structure": "a calculated one from the Alexandria database"}, "values": {"mean_charges_e": {"Zr": 1.68, "Ti": 1.47, "Pd": -0.79}, "charges_of_unlike_sites_e": {"Pd1": -0.86, "Pd2": -0.64, "Pd3": -0.83}, "mean_basin_volumes_Å3": {"Zr": 13.1, "Ti": 10.3, "Pd": 18.2}}, "ground_state": {"method": "r²SCAN", "program": "our DFT code", "energy_above_hull_meV_per_atom": 94, "magnetic_order": "none"}, "run_times": {"this_property": ["Our DFT code, r²SCAN single point with Bader charges (12 atoms, 540 k-points): 17 s on 16 vCPUs (AMD EPYC)."]}}